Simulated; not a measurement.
{"material": "amorphous SiO₂/largely crystalline HfO₂ with an oxide layer of 50% Lu and 50% Tl", "family": "dipole layers between amorphous silica and largely crystalline hafnia", "design": {"dopant": "Tl", "codopant": "Lu", "share": 50}, "added_cations_1e14_per_cm2": {"Lu": 3.63, "Tl": 3.63}, "method": "Learned potentials made this structure. NEP89 quenched the two films, and PET-MAD relaxed them, and then, with every mass set to 25 u, melted the middle of the stack at 5000 K, held it at 3200 K for 4.5 ps, cooled it to 1400 K in 9 ps and then to 100 K, and relaxed it. r²SCAN at 500 eV (PAW, Γ point, dipole correction) then relaxed it for up to 12 steps, towards 0.12 eV/Å. Atoms tagged 0 stayed where the potentials put them, and those tagged 2 moved as one body. The undoped stacks' and crystalline oxides' values were calculated beforehand in the DFT code, with the same PAW files. A threshold shift is the vacuum step of a blank, which is the same stack with a layer of HfO₂, less this stack's.", "check_against_measurements": "This method missed its check: for six elements, differences between mean shifts were 0.32 V off, where 0.25 was allowed and predicting no change gives 0.44. That supports a large change's direction, and not its size. The other quantities are unchecked. No measured shift was compared for Lu. No measured shift was compared for Tl.", "limits": "There is no silicon channel, gate metal or fixed charge, and the layer was put at the interface by hand. The potentials have no explicit long-range electrostatics. PET-MAD's energies favour large dipoles more than r²SCAN's do, so it probably exaggerates differences between layers. The slab's free faces can set its gap. The melt's height is fixed by an assumed volume for each oxide, which the added thickness mostly repeats.", "note": "This is one small glass. Its step scatters from glass to glass by 0.6 to 1.2 V, depending on the layer, so only the mean of many is a prediction. A state's shares are as the DFT code divides it among the atoms, and another division would give other shares.", "zero_of_the_shifts": "The blank only adds HfO₂ to HfO₂, which should shift nothing, yet its vacuum step lies 0.26 ± 0.05 V from that of the stack with no layer, for an unknown cause. So the zero of these shifts is unsure by about that much, and those from the blank were mostly more negative than the measured ones.", "threshold_shift_of_all_cells_V": {"mean": -0.734, "standard_error": 0.084, "cells": 125, "mean_from_the_stack_with_no_layer": -0.454}, "r2SCAN": {"vacuum_step_hafnia_less_silica_eV": -0.188, "slab_gap_eV": 3.601, "highest_filled_state_shares": {"O": 0.57, "Si": 0.02, "Hf": 0.02, "Lu": 0.01, "Tl": 0.38}, "lowest_empty_state_shares": {"O": 0.4, "Si": 0.0, "Hf": 0.33, "Lu": 0.04, "Tl": 0.23}, "threshold_shift_V": -1.356, "largest_force_left_eV_per_angstrom": 0.114, "dopants": {"Lu": {"effective_coordination_number": 5.31, "oxygen_bond_angstrom": 2.207, "share_of_its_oxygens_on_Si": 0.65, "share_of_its_oxygens_on_Hf": 0.41}, "Tl": {"effective_coordination_number": 5.0, "oxygen_bond_angstrom": 2.768, "share_of_its_oxygens_on_Si": 0.74, "share_of_its_oxygens_on_Hf": 0.3}}, "Si_O_Si_bridges": 41, "oxygens_on_one_Si": 13, "O_O_bonds": 0}, "structure_from_the_learned_potentials": {"cell_angstrom": [10.5, 10.5, 29.0], "elements": "O Si Si Si O O O Si O O O O O O O Si O O Si Si O O Si O O Si O O Si O Si O Si O Si O O O Si O O O O O Si Si O O O Si O O O O Si O O Si O O O O O Si O Si O Si Si Si O O O O O Hf O Hf O O Hf Hf Hf Hf Hf O O O Hf O O O O Hf O Hf O O O O O O O O O O O O O Hf O Hf Hf O Hf Hf O O O O Hf Hf O O O Hf O O Hf O Hf Hf Hf O O O Hf O O O O Hf O O O Lu Lu O O Tl O O Tl Tl Lu O O Lu O Tl", "tags": "1110101001101010110001001000111010000111111011110110101010000101001110101111211111112121212222212212122212221221222111112111222111222211221221211111111111111111", "positions_angstrom": [[2.304, 9.081, 11.416], [6.726, 8.285, 10.304], [1.99, 0.166, 11.309], [6.634, 8.382, 7.419], [6.724, 4.213, 13.964], [3.826, 2.789, 8.734], [6.05, 9.3, 11.371], [9.465, 2.589, 8.186], [0.504, 2.255, 7.723], [2.07, 6.798, 12.797], [0.905, 0.511, 12.4], [0.215, 10.23, 7.68], [5.906, 6.894, 10.277], [9.564, 5.928, 5.999], [3.482, 0.875, 11.543], [0.152, 10.073, 6.045], [0.015, 3.252, 12.313], [6.181, 4.405, 11.339], [8.408, 1.641, 5.75], [4.251, 2.934, 7.194], [5.741, 6.997, 7.42], [4.752, 2.812, 12.765], [5.97, 5.375, 7.341], [7.142, 5.053, 6.278], [5.533, 8.215, 13.796], [5.689, 0.572, 6.012], [8.088, 7.968, 6.875], [10.138, 7.206, 8.31], [8.809, 7.983, 12.333], [1.301, 7.12, 10.244], [5.621, 5.301, 10.129], [8.391, 1.663, 7.384], [2.81, 4.122, 9.385], [6.766, 9.087, 8.861], [2.854, 0.858, 6.057], [1.548, 0.157, 5.385], [4.211, 0.313, 5.342], [1.394, 0.643, 9.866], [0.577, 6.12, 9.239], [2.968, 1.334, 14.08], [4.015, 5.046, 9.982], [10.386, 8.19, 12.247], [1.812, 5.182, 8.55], [4.683, 4.481, 6.895], [1.402, 7.761, 11.725], [1.008, 8.424, 15.636], [10.012, 8.853, 15.063], [9.6, 2.563, 9.819], [3.076, 2.492, 6.132], [5.55, 4.229, 12.866], [10.248, 5.057, 10.177], [6.43, 4.784, 8.777], [8.237, 8.069, 10.815], [9.149, 4.119, 7.79], [6.177, 9.436, 12.996], [2.651, 0.53, 7.668], [5.464, 0.358, 13.291], [9.586, 7.378, 6.776], [9.504, 0.503, 5.351], [8.792, 3.213, 5.351], [6.974, 1.133, 5.161], [1.762, 3.378, 10.363], [6.045, 9.573, 6.506], [4.133, 1.326, 12.984], [5.433, 1.809, 7.048], [8.686, 4.574, 6.296], [8.267, 6.759, 13.16], [8.772, 9.883, 14.765], [0.127, 3.546, 10.755], [1.196, 0.878, 8.301], [7.973, 9.35, 13.193], [10.424, 8.464, 5.879], [8.058, 2.713, 20.161], [4.808, 1.026, 16.065], [1.454, 5.457, 19.672], [8.334, 6.386, 17.94], [10.055, 1.428, 22.024], [1.102, 6.952, 18.112], [4.803, 8.048, 20.114], [10.021, 2.907, 18.209], [3.108, 4.144, 19.744], [10.229, 4.326, 19.65], [9.949, 9.169, 19.676], [6.616, 8.957, 19.805], [6.555, 5.207, 23.412], [1.32, 2.833, 20.158], [4.807, 9.159, 23.777], [4.853, 2.924, 20.163], [4.807, 7.791, 22.306], [10.187, 5.477, 17.92], [3.051, 3.956, 21.826], [6.555, 6.674, 22.018], [10.059, 3.956, 21.829], [10.055, 5.205, 23.415], [3.053, 1.427, 22.021], [8.65, 1.486, 18.757], [4.802, 3.909, 23.777], [1.308, 9.155, 23.778], [6.713, 7.835, 18.051], [10.054, 6.675, 22.022], [5.412, 10.287, 18.941], [1.307, 3.908, 23.789], [1.304, 1.098, 23.839], [8.305, 1.102, 23.838], [1.414, 9.033, 17.091], [8.302, 6.353, 23.836], [6.562, 3.954, 21.829], [4.806, 1.1, 23.831], [6.545, 5.115, 17.895], [4.806, 2.54, 22.305], [6.563, 9.204, 21.823], [1.376, 1.845, 18.123], [1.305, 7.79, 22.304], [1.304, 6.352, 23.836], [8.306, 7.792, 22.304], [5.999, 10.37, 16.966], [2.732, 3.375, 17.978], [2.25, 8.913, 14.684], [10.44, 0.426, 18.819], [1.336, 8.322, 19.826], [10.055, 10.452, 23.409], [3.421, 9.125, 18.926], [2.753, 0.421, 18.361], [8.34, 5.185, 19.703], [3.057, 6.676, 22.022], [6.558, 10.455, 23.408], [10.057, 9.204, 21.822], [8.146, 10.308, 19.688], [6.434, 4.188, 19.729], [8.348, 7.874, 20.251], [1.304, 2.543, 22.313], [8.307, 2.544, 22.311], [3.054, 10.452, 23.408], [8.31, 3.91, 23.788], [9.312, 0.851, 14.497], [7.486, 9.692, 15.7], [3.054, 5.204, 23.413], [6.559, 1.426, 22.018], [7.234, 1.45, 17.443], [4.807, 6.352, 23.839], [8.309, 9.158, 23.779], [5.052, 6.648, 17.812], [3.054, 9.204, 21.821], [1.308, 1.554, 16.142], [4.846, 6.372, 15.881], [2.906, 0.06, 16.013], [3.584, 7.156, 14.203], [4.71, 5.382, 19.501], [4.714, 5.55, 13.241], [5.958, 1.528, 10.061], [9.738, 7.953, 18.102], [3.118, 7.129, 18.21], [8.139, 3.013, 15.612], [10.204, 5.36, 14.471], [6.69, 6.296, 14.572], [1.164, 6.826, 15.933], [8.185, 6.148, 16.01], [0.63, 1.817, 13.875], [4.35, 9.006, 17.066], [4.067, 3.425, 15.86]]}, "structure_after_r2SCAN": {"cell_angstrom": [10.5, 10.5, 29.0], "elements": "O Si Si Si O O O Si O O O O O O O Si O O Si Si O O Si O O Si O O Si O Si O Si O Si O O O Si O O O O O Si Si O O O Si O O O O Si O O Si O O O O O Si O Si O Si Si Si O O O O O Hf O Hf O O Hf Hf Hf Hf Hf O O O Hf O O O O Hf O Hf O O O O O O O O O O O O O Hf O Hf Hf O Hf Hf O O O O Hf Hf O O O Hf O O Hf O Hf Hf Hf O O O Hf O O O O Hf O O O Lu Lu O O Tl O O Tl Tl Lu O O Lu O Tl", "tags": "1110101001101010110001001000111010000111111011110110101010000101001110101111211111112121212222212212122212221221222111112111222111222211221221211111111111111111", "positions_angstrom": [[2.296, 9.184, 11.444], [6.68, 8.341, 10.31], [1.994, 0.274, 11.32], [6.634, 8.382, 7.419], [6.6, 4.436, 14.053], [3.826, 2.789, 8.734], [6.004, 9.405, 11.331], [9.465, 2.589, 8.186], [0.504, 2.255, 7.723], [1.926, 6.944, 12.856], [0.909, 0.693, 12.375], [0.215, 10.23, 7.68], [5.858, 6.955, 10.247], [9.564, 5.928, 5.999], [3.481, 1.003, 11.511], [0.152, 10.073, 6.045], [-0.018, 3.426, 12.296], [6.232, 4.555, 11.388], [8.408, 1.641, 5.75], [4.251, 2.934, 7.194], [5.741, 6.997, 7.42], [4.703, 3.024, 12.704], [5.97, 5.375, 7.341], [7.142, 5.053, 6.278], [5.52, 8.446, 13.772], [5.689, 0.572, 6.012], [8.088, 7.968, 6.875], [10.138, 7.206, 8.31], [8.766, 8.15, 12.318], [1.295, 7.197, 10.259], [5.638, 5.35, 10.133], [8.391, 1.663, 7.384], [2.82, 4.142, 9.392], [6.766, 9.087, 8.861], [2.854, 0.858, 6.057], [1.548, 0.157, 5.385], [4.211, 0.313, 5.342], [1.393, 0.671, 9.857], [0.608, 6.174, 9.245], [2.945, 1.552, 14.018], [4.041, 5.032, 9.999], [10.334, 8.378, 12.175], [1.854, 5.24, 8.567], [4.683, 4.481, 6.895], [1.344, 7.889, 11.722], [0.99, 8.802, 15.533], [9.983, 9.139, 14.926], [9.6, 2.601, 9.819], [3.076, 2.492, 6.132], [5.5, 4.443, 12.88], [10.248, 5.112, 10.134], [6.43, 4.784, 8.777], [8.19, 8.141, 10.805], [9.149, 4.119, 7.79], [6.166, 9.64, 12.946], [2.651, 0.53, 7.668], [5.479, 0.583, 13.197], [9.586, 7.378, 6.776], [9.504, 0.503, 5.351], [8.792, 3.213, 5.351], [6.974, 1.133, 5.161], [1.745, 3.408, 10.346], [6.045, 9.573, 6.506], [4.118, 1.529, 12.938], [5.433, 1.809, 7.048], [8.686, 4.574, 6.296], [8.213, 6.96, 13.179], [8.736, 10.165, 14.656], [0.113, 3.617, 10.73], [1.196, 0.878, 8.301], [7.951, 9.562, 13.108], [10.424, 8.464, 5.879], [7.996, 3.323, 20.07], [4.78, 1.394, 15.972], [1.349, 6.029, 19.642], [8.246, 6.97, 17.906], [9.98, 2.052, 21.968], [1.01, 7.497, 18.084], [4.762, 8.649, 20.086], [9.97, 3.456, 18.128], [3.026, 4.747, 19.691], [10.128, 4.876, 19.586], [9.875, 9.762, 19.633], [6.562, 9.588, 19.756], [6.48, 5.831, 23.356], [1.246, 3.407, 20.096], [4.731, 9.783, 23.721], [4.774, 3.544, 20.113], [4.731, 8.415, 22.25], [10.09, 6.04, 17.888], [2.975, 4.581, 21.77], [6.48, 7.299, 21.962], [9.983, 4.58, 21.774], [9.979, 5.83, 23.359], [2.978, 2.051, 21.965], [8.589, 2.047, 18.694], [4.727, 4.534, 23.721], [1.232, 9.78, 23.722], [6.66, 8.473, 17.978], [9.979, 7.299, 21.966], [5.388, 10.897, 18.854], [1.232, 4.533, 23.733], [1.229, 1.722, 23.783], [8.23, 1.726, 23.782], [1.307, 9.506, 16.958], [8.226, 6.978, 23.78], [6.487, 4.578, 21.773], [4.731, 1.724, 23.775], [6.46, 5.759, 17.863], [4.73, 3.165, 22.25], [6.487, 9.828, 21.767], [1.326, 2.384, 18.055], [1.229, 8.414, 22.248], [1.228, 6.976, 23.78], [8.23, 8.417, 22.248], [5.993, 10.786, 16.898], [2.67, 3.928, 17.93], [2.262, 9.249, 14.61], [10.364, 0.982, 18.718], [1.281, 8.939, 19.791], [9.98, 11.077, 23.354], [3.305, 9.653, 19.012], [2.665, 0.915, 18.305], [8.256, 5.793, 19.666], [2.981, 7.3, 21.966], [6.482, 11.08, 23.352], [9.982, 9.829, 21.766], [8.11, 10.935, 19.732], [6.35, 4.816, 19.684], [8.269, 8.482, 20.193], [1.229, 3.167, 22.257], [8.232, 3.169, 22.255], [2.979, 11.076, 23.352], [8.235, 4.534, 23.732], [9.29, 1.122, 14.367], [7.438, 10.047, 15.573], [2.979, 5.829, 23.357], [6.483, 2.051, 21.963], [7.282, 1.848, 17.286], [4.731, 6.976, 23.783], [8.233, 9.783, 23.724], [4.942, 7.288, 17.757], [2.979, 9.828, 21.765], [1.312, 2.031, 16.077], [4.733, 6.783, 15.865], [2.867, 0.431, 16.014], [3.53, 7.431, 14.144], [4.616, 5.996, 19.446], [4.656, 5.782, 13.17], [5.995, 1.655, 10.122], [9.67, 8.524, 18.08], [3.01, 7.694, 18.254], [8.272, 3.284, 15.467], [10.241, 5.717, 14.544], [6.627, 6.544, 14.61], [1.161, 7.229, 15.929], [8.16, 6.65, 15.983], [0.65, 2.055, 13.835], [4.305, 9.43, 17.116], [3.913, 3.809, 15.787]]}, "run_times": ["melt and quench of 2 cells with the learned potential PET-MAD, 64 runs (160 atoms): 1,968 to 5,215 s each on 4 vCPUs (AMD EPYC, Intel Xeon).", "r²SCAN relaxation, 125 runs (160 atoms): 128 to 1,288 s each on 16 vCPUs (AMD EPYC, Intel Xeon).", "HSE06 single point, 4 runs (160 atoms): 514 to 918 s each on 16 vCPUs (AMD EPYC, Intel Xeon)."]}